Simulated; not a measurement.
{"formula": "Ac2MnCrO6", "space_group": "Cmmm", "property": "band gap", "method": {"name": "HSE06, without phonons or spin–orbit coupling", "program": "dft", "known_error": "In our tests on 44 magnetic insulators of 3d metals, HSE06 missed the measured gap, mostly an edge of absorption, by 0.7 eV on average, and was usually too wide."}, "notes": ["Whether the gap is direct is judged in the zone of the magnetic cell, which is twice as large as the crystal's primitive cell and folds its bands.", "HSE06 can hold up moments and open a false gap in a compound that is really a metal, as many with one d electron or a mixed valence are.", "HSE06 with spin–orbit coupling isn't set up here for magnets.", "Spin–orbit coupling, which is left out, may change this gap.", "The remaining notes are on the crystal's structure and ground state.", "r²SCAN+U can choose the wrong magnetic order, or give one to a crystal that really has none.", "With a U, an order of the d orbitals can distort a crystal far more than it really does."], "caution": "The crystal's structure or ground state is in some doubt; see the notes after the results.", "values": {"band_gap_eV": 1.2, "gap_type": "indirect", "least_direct_gap_eV": 2.42, "band_gap_with_spin_orbit_eV": null, "sizes_of_the_largest_moments_within_atomic_spheres_μB": {"Mn": 3.26, "Cr": 2.42}}, "structure": {"cell": {"a": 7.743, "b": 8.127, "c": 3.946}, "sites": [["Mn", "2a", 0, 0, 0], ["Cr", "2b", 0.5, 0, 0], ["Ac", "4f", 0.25, 0.25, 0.5], ["O", "2c", 0.5, 0, 0.5], ["O", "2d", 0, 0, 0.5], ["O", "4g", 0.245, 0, 0], ["O", "4i", 0, 0.2578, 0]], "relaxed_in": "r²SCAN+U (U = 1.7 eV on Mn and 1 eV on Cr)", "starting_structure": "a calculated one from the Alexandria database"}, "ground_state": {"method": "r²SCAN+U", "program": "dft", "energy_above_hull_meV_per_atom": 32, "band_gap_eV": 0.0, "band_gap_with_spin_orbit_eV": 0.0, "magnetic_order": "antiferromagnetic", "kind_of_order_is_decided_in_this_method": false}, "notes_on_the_results": {"notes": ["The structure was relaxed as a metal's, since r²SCAN+U leaves it no gap.", "The remaining notes are on the crystal's structure and ground state.", "The crystal's relaxation began in space group P4/mmm with 10 atoms in the primitive cell, and didn't keep that symmetry.", "The magnetic order is undecided, since the lowest states are too close to rank with confidence.", "Against the structure on which the magnetic orders were first compared, the lowest one's relaxation strains the crystal by up to 2.4% and shifts atoms by up to 0.06 Å.", "The magnetic order is in doubt, since the runs that ranked the orders may have filled the orbitals differently.", "The crystal comes out as a metal with its U, which suits insulators: a U favours moments, and an order of charges or orbitals that would open a gap can be missed."]}, "run_times": {"this_property": ["HSE06 single point with band energies, 4 runs (20 atoms, 32 k-points, spin-polarised): from 25 s (bands at 2 k-points) to 61 s (bands at 10 k-points) on 32 vCPUs, summing to 3.0 min."]}}